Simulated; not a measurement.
{"formula": "YHfGa6", "space_group": "P4/mmm", "property": "electric field gradients and quadrupole couplings", "method": {"name": "r²SCAN", "program": "dft", "known_error": "In our tests on 74 crystals, 83 quadrupole couplings of various elements lay typically 10% from the measured ones, and within 25% four times in five, though small ones can be far off."}, "notes": ["The gradients are for atoms at rest. Vzz is the tensor's principal value of largest size. A coupling is the size of eQVzz/h, for the isotope's tabulated quadrupole moment Q (Stone, IAEA, INDC(NDS)-0833, 2021). A site's number counts its element's sites in the structure's order.", "Spin–orbit coupling is left out, which can move the gradients at and beside Hf. In our tests it moved some heavy elements' by next to nothing, and Bi's in Bi₂Se₃ by over half."], "caution": "Some of these results are doubtful; see the notes after them.", "values": {"sites": {"Y": {"Vzz_1e21_V_per_m2": 2.86, "asymmetry": 0.0}, "Hf": {"Vzz_1e21_V_per_m2": -7.61, "asymmetry": 0.0, "isotope": "177Hf", "quadrupole_coupling_size_MHz": 620, "highest_NQR_line_MHz": 133}, "Ga1": {"Vzz_1e21_V_per_m2": 7.44, "asymmetry": 0.0, "Vzz_axis": "along c", "isotope": "69Ga", "quadrupole_coupling_size_MHz": 30.7, "highest_NQR_line_MHz": 15.4}, "Ga2": {"Vzz_1e21_V_per_m2": 7.9, "asymmetry": 0.0, "Vzz_axis": "along c", "isotope": "69Ga", "quadrupole_coupling_size_MHz": 32.6, "highest_NQR_line_MHz": 16.3}, "Ga3": {"Vzz_1e21_V_per_m2": 7.79, "asymmetry": 0.05, "Vzz_axis": "at right angles to c", "isotope": "69Ga", "quadrupole_coupling_size_MHz": 32.2, "highest_NQR_line_MHz": 16.1}}}, "structure": {"cell": {"a": 4.154, "c": 8.299}, "sites": [["Y", "1a", 0, 0, 0], ["Hf", "1b", 0, 0, 0.5], ["Ga", "1c", 0.5, 0.5, 0], ["Ga", "1d", 0.5, 0.5, 0.5], ["Ga", "4i", 0, 0.5, 0.2592]], "relaxed_in": "r²SCAN", "starting_structure": "a calculated one from the Alexandria database"}, "ground_state": {"method": "r²SCAN", "program": "dft", "energy_above_hull_meV_per_atom": 41, "magnetic_order": "none"}, "notes_on_the_results": {"notes": ["By Löwdin's projections, Ga1's p orbital along the axis of Vzz holds 0.57 electrons, and the two across it 0.72 each on average; Ga2's p orbital along the axis of Vzz holds 0.57 electrons, and the two across it 0.75 each on average; Ga3's p orbital along the axis of Vzz holds 0.57 electrons, and the two across it 0.74 each on average. These counts move charge from anions to cations, so they compare only between sites with like neighbours, and to about 0.03 electron. In our tests an imbalance of under 0.2 electron followed the gradient poorly.", "At Y and Hf, a coarser mesh of k-points may change the gradient by up to a quarter, or by 0.04 × 10²¹ V/m² where it is small."]}, "run_times": {"this_property": ["r²SCAN single point with electric field gradients (8 atoms, 2,744 k-points): 12 s on 16 vCPUs (AMD EPYC).", "r²SCAN single point with electric field gradients (8 atoms, 1,280 k-points): 27 s on 4 vCPUs (AMD EPYC).", "r²SCAN single point (8 atoms, 576 k-points): 20 s on 4 vCPUs (AMD EPYC).", "Together these used 6.3 vCPU-minutes."]}}